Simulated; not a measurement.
{"material": "amorphous Ga₀.₉Zr₀.₁O₁.₅₅ on GaN", "family": "amorphous insulators on GaN and silicon carbide", "design": {"channel": "GaN", "host": "Ga", "guest": "Zr", "share": 0.1, "nitrogen": 0}, "what": "one cell of amorphous Ga₀.₉Zr₀.₁O₁.₅₅", "formula": "Ga42Zr5O73", "method": "Quenched from the melt with the learned potential PET-MAD, which also gave the vibrations, and relaxed with its cell in r²SCAN (our DFT code). The gap with vibrations is from one snapshot, so its difference from the gap at rest is noisy. A gap is at Γ. It passes over one filled level for every 20 anions, and up to as many empty ones that are spread over fewer than ten atoms. The optical permittivity is from r²SCAN in VASP.", "check_against_measurements": {"summary": "Barriers for holes were compared with 18 photoemission values from three groups, mostly of simple oxides on GaN. A change of insulator within one group's values was 0.63 eV off, against 1.03 eV for predicting no change, but among the metal oxides alone it was hardly better than predicting no change. Barriers for electrons failed the same check (1.6 eV off, no better than no change), and oxynitrides, the interface's own dipole and the other properties are unchecked.", "properties": {"barrier for holes": {"bar": "missed, with an error in a change of 0.63 eV, where 0.5 was allowed and predicting no change gives 1.03", "least_change_taken_as_resolved": "0.65 eV"}}, "failed": {"barrier for electrons": "an error in a change of 1.63 eV, against a bar of 0.50 and 1.60 for predicting no change"}}, "known_limit": "Against 12 measured cases on GaN and SiC, ten of this method's conduction edges were within about 0.8 eV, as often high as low. MgO's was about 3 eV too low, and that of an oxide of Al and Ti 1.5 eV too high. So a change in the barrier for electrons between insulators was no better than predicting none.", "caveats": ["By our own rule, a cell is partly crystallised if its cations' strongest Bragg peak is over half a perfect crystal's. Glassy ones have 0.15 to 0.4 of it, and some lie between.", "The hybrid's gaps of these glasses can miss those of real films by about 2 eV either way. Silica's is 9.9 eV against a measured 8.9 (Afanas'ev and Stesmans, 2000), and MgO's barriers on GaN are 2.3 eV for holes and 0.1 for electrons, against a measured 1.2 and 2.8 (Supardan and colleagues, 2019)."], "quench_ps": 15.0, "partly_crystallised": false, "density_g_cm3": 4.866, "optical_permittivity_zz": 3.406, "gap_ev": {"r2scan": 3.037, "hse06": 4.175, "dielectric_dependent_pbe0": 5.349, "dielectric_dependent_pbe0_with_vibrations": 5.053}, "cations": {"Ga": {"anions_around": 4.405, "median_bond_angstrom": 1.879}, "Zr": {"anions_around": 6.2, "median_bond_angstrom": 2.129}}, "largest_force_left_ev_angstrom": 0.019, "structure_from_learned_potential": {"lattice_angstrom": [[11.626, 0.0, 0.0], [0.0, 11.626, 0.0], [0.0, 0.0, 11.626]], "sites_fractional": [["O", 0.8485, 0.4975, 0.9559], ["Ga", 0.9877, 0.5744, 0.3161], ["Ga", 0.9111, 0.2699, 0.4493], ["Ga", 0.7739, 0.5163, 0.8181], ["Zr", 0.2497, 0.7462, 0.7579], ["O", 0.3197, 0.5222, 0.0455], ["O", 0.4072, 0.2859, 0.6097], ["O", 0.8892, 0.3669, 0.5736], ["O", 0.8934, 0.5393, 0.1915], ["Ga", 0.9582, 0.5535, 0.0503], ["O", 0.1308, 0.5216, 0.3617], ["Ga", 0.0908, 0.2947, 0.0718], ["O", 0.281, 0.4959, 0.5613], ["O", 0.8271, 0.0668, 0.1488], ["Ga", 0.7628, 0.7491, 0.6825], ["Ga", 0.6133, 0.9492, 0.6606], ["O", 0.8737, 0.8557, 0.7339], ["Ga", 0.1849, 0.5757, 0.9768], ["O", 0.1748, 0.338, 0.7339], ["Ga", 0.6572, 0.8556, 0.9223], ["O", 0.2199, 0.2747, 0.9766], ["O", 0.434, 0.6686, 0.761], ["O", 0.802, 0.1657, 0.4138], ["O", 0.5888, 0.2155, 0.7784], ["O", 0.2956, 0.0865, 0.2302], ["O", 0.0883, 0.4623, 0.0474], ["Ga", 0.1527, 0.0365, 0.1963], ["O", 0.5231, 0.598, 0.5048], ["Ga", 0.4751, 0.699, 0.6086], ["O", 0.5014, 0.3909, 0.3909], ["O", 0.4527, 0.8841, 0.4164], ["O", 0.0793, 0.7719, 0.479], ["Ga", 0.5233, 0.344, 0.1778], ["O", 0.7049, 0.269, 0.9611], ["O", 0.4119, 0.8716, 0.1496], ["O", 0.0671, 0.1195, 0.0918], ["O", 0.6787, 0.9724, 0.8071], ["O", 0.6086, 0.9891, 0.2531], ["Ga", 0.172, 0.4854, 0.6866], ["Ga", 0.3912, 0.8054, 0.2974], ["O", 0.6565, 0.2961, 0.5668], ["O", 0.3225, 0.8961, 0.788], ["Ga", 0.9377, 0.0522, 0.0338], ["Ga", 0.3476, 0.3622, 0.0079], ["Ga", 0.8219, 0.0143, 0.4667], ["O", 0.0865, 0.99, 0.3389], ["Ga", 0.5451, 0.6316, 0.8624], ["Ga", 0.8533, 0.3288, 0.9474], ["Ga", 0.5519, 0.0028, 0.403], ["O", 0.5008, 0.318, 0.0211], ["O", 0.8152, 0.3649, 0.7891], ["O", 0.8443, 0.3021, 0.1204], ["O", 0.5041, 0.9042, 0.9487], ["Ga", 0.7823, 0.2818, 0.6619], ["O", 0.3139, 0.7299, 0.5875], ["O", 0.2417, 0.7535, 0.3352], ["Ga", 0.755, 0.9388, 0.2091], ["Ga", 0.9872, 0.8288, 0.6011], ["O", 0.6115, 0.0894, 0.0331], ["O", 0.2922, 0.1603, 0.7964], ["O", 0.4872, 0.0445, 0.6502], ["O", 0.3663, 0.3422, 0.1796], ["Ga", 0.3757, 0.3859, 0.4865], ["Ga", 0.0927, 0.8259, 0.0152], ["O", 0.0664, 0.0957, 0.7778], ["Ga", 0.54, 0.1952, 0.6095], ["Ga", 0.8345, 0.7425, 0.3862], ["O", 0.0012, 0.2748, 0.9367], ["O", 0.8288, 0.9063, 0.3432], ["O", 0.9859, 0.9228, 0.9549], ["O", 0.1032, 0.8029, 0.7076], ["Zr", 0.2006, 0.6489, 0.4765], ["O", 0.9618, 0.9908, 0.5516], ["Ga", 0.2893, 0.2361, 0.2604], ["O", 0.6913, 0.867, 0.0783], ["Ga", 0.6727, 0.1201, 0.8844], ["Ga", 0.9122, 0.5258, 0.5746], ["O", 0.8396, 0.0962, 0.9124], ["Zr", 0.5905, 0.5632, 0.3522], ["Zr", 0.9142, 0.0236, 0.77], ["O", 0.1344, 0.8808, 0.1565], ["O", 0.6262, 0.2407, 0.2337], ["Ga", 0.1166, 0.3546, 0.363], ["O", 0.4058, 0.392, 0.848], ["Ga", 0.5449, 0.9605, 0.1046], ["Ga", 0.5654, 0.3424, 0.8796], ["O", 0.5655, 0.496, 0.1752], ["Ga", 0.3329, 0.3042, 0.7459], ["O", 0.8846, 0.5852, 0.4344], ["Ga", 0.8285, 0.4014, 0.2402], ["O", 0.716, 0.4172, 0.348], ["O", 0.2436, 0.7628, 0.9578], ["O", 0.8161, 0.5943, 0.6885], ["O", 0.0664, 0.5626, 0.6001], ["Ga", 0.0959, 0.8299, 0.3155], ["O", 0.6074, 0.792, 0.6437], ["O", 0.2187, 0.0311, 0.5582], ["Ga", 0.1313, 0.2222, 0.8444], ["O", 0.0523, 0.673, 0.0084], ["O", 0.2662, 0.307, 0.403], ["O", 0.6192, 0.4926, 0.8471], ["O", 0.139, 0.2876, 0.2212], ["Ga", 0.3894, 0.8103, 0.001], ["O", 0.0597, 0.2188, 0.4584], ["O", 0.4864, 0.6782, 0.0036], ["Ga", 0.0919, 0.0651, 0.4797], ["O", 0.533, 0.1555, 0.4442], ["O", 0.8435, 0.7796, 0.5415], ["Ga", 0.719, 0.1876, 0.1141], ["O", 0.9724, 0.7327, 0.2828], ["O", 0.4466, 0.6558, 0.2684], ["O", 0.6745, 0.9833, 0.5178], ["Ga", 0.4445, 0.5851, 0.1261], ["O", 0.6989, 0.6876, 0.3311], ["Zr", 0.3149, 0.0303, 0.6912], ["Ga", 0.6332, 0.2802, 0.3995], ["O", 0.686, 0.718, 0.8474], ["O", 0.9544, 0.3768, 0.3397], ["O", 0.198, 0.578, 0.8158], ["O", 0.8172, 0.1304, 0.6774]]}, "structure_after_r2scan": {"lattice_angstrom": [[11.396, 0.04, 0.021], [0.04, 11.642, 0.12], [0.021, 0.12, 11.712]], "sites_fractional": [["O", 0.8543, 0.5016, 0.9544], ["Ga", 0.9763, 0.5735, 0.3231], ["Ga", 0.9025, 0.2757, 0.4608], ["Ga", 0.7754, 0.5213, 0.8195], ["Zr", 0.2595, 0.7496, 0.7555], ["O", 0.3217, 0.517, 0.0389], ["O", 0.4074, 0.293, 0.6046], ["O", 0.8673, 0.3701, 0.5784], ["O", 0.8873, 0.5414, 0.1947], ["Ga", 0.9573, 0.5544, 0.0574], ["O", 0.1259, 0.5222, 0.3623], ["Ga", 0.0843, 0.2843, 0.0757], ["O", 0.2779, 0.4957, 0.5592], ["O", 0.8328, 0.0634, 0.1478], ["Ga", 0.7608, 0.758, 0.6846], ["Ga", 0.5868, 0.9519, 0.6662], ["O", 0.8855, 0.8536, 0.7365], ["Ga", 0.1812, 0.56, 0.9726], ["O", 0.1792, 0.3381, 0.7387], ["Ga", 0.6577, 0.86, 0.9241], ["O", 0.2221, 0.27, 0.984], ["O", 0.4333, 0.6577, 0.7537], ["O", 0.7983, 0.1697, 0.412], ["O", 0.6131, 0.2254, 0.7803], ["O", 0.3029, 0.0858, 0.2324], ["O", 0.0811, 0.4513, 0.0431], ["Ga", 0.1599, 0.0322, 0.1979], ["O", 0.5223, 0.5953, 0.4998], ["Ga", 0.4747, 0.6979, 0.6012], ["O", 0.5027, 0.3907, 0.384], ["O", 0.4555, 0.8711, 0.4143], ["O", 0.0768, 0.7723, 0.4868], ["Ga", 0.5291, 0.3461, 0.1793], ["O", 0.7192, 0.2669, 0.9673], ["O", 0.4089, 0.8707, 0.1512], ["O", 0.0726, 0.1127, 0.0913], ["O", 0.6722, 0.9732, 0.8039], ["O", 0.6061, 0.9901, 0.251], ["Ga", 0.1738, 0.485, 0.6891], ["Ga", 0.3901, 0.7986, 0.2959], ["O", 0.6465, 0.275, 0.5604], ["O", 0.3532, 0.8855, 0.769], ["Ga", 0.943, 0.0445, 0.0324], ["Ga", 0.3525, 0.3554, 0.0083], ["Ga", 0.8132, 0.0175, 0.4705], ["O", 0.0876, 0.9895, 0.3387], ["Ga", 0.544, 0.6357, 0.8607], ["Ga", 0.8628, 0.3348, 0.9442], ["Ga", 0.5451, 0.9974, 0.399], ["O", 0.5107, 0.3203, 0.0237], ["O", 0.8164, 0.3708, 0.7892], ["O", 0.8685, 0.3027, 0.12], ["O", 0.5032, 0.9107, 0.9534], ["Ga", 0.7581, 0.277, 0.6763], ["O", 0.3097, 0.7242, 0.5845], ["O", 0.2389, 0.7497, 0.3378], ["Ga", 0.7548, 0.9375, 0.2095], ["Ga", 0.9905, 0.8389, 0.6019], ["O", 0.6142, 0.0916, 0.0336], ["O", 0.297, 0.1546, 0.8002], ["O", 0.4623, 0.0493, 0.6508], ["O", 0.3692, 0.3391, 0.1783], ["Ga", 0.3762, 0.3911, 0.4818], ["Ga", 0.1011, 0.8218, 0.0194], ["O", 0.0887, 0.0859, 0.7754], ["Ga", 0.5176, 0.1795, 0.5799], ["Ga", 0.828, 0.7487, 0.3935], ["O", 0.0037, 0.2601, 0.932], ["O", 0.8221, 0.912, 0.3485], ["O", 0.9955, 0.9189, 0.9542], ["O", 0.1293, 0.8578, 0.7012], ["Zr", 0.1956, 0.6438, 0.4768], ["O", 0.9608, 0.9969, 0.5497], ["Ga", 0.2918, 0.2348, 0.264], ["O", 0.694, 0.8674, 0.0791], ["Ga", 0.6779, 0.118, 0.8861], ["Ga", 0.9042, 0.5246, 0.5806], ["O", 0.8421, 0.0803, 0.9101], ["Zr", 0.5931, 0.5625, 0.3477], ["Zr", 0.9238, 0.0218, 0.7688], ["O", 0.1367, 0.8775, 0.1603], ["O", 0.6407, 0.2451, 0.23], ["Ga", 0.1134, 0.3542, 0.3623], ["O", 0.4095, 0.3817, 0.8475], ["Ga", 0.5432, 0.9641, 0.105], ["Ga", 0.5728, 0.3437, 0.8818], ["O", 0.5717, 0.4978, 0.1711], ["Ga", 0.3407, 0.2947, 0.7436], ["O", 0.8756, 0.5914, 0.4434], ["Ga", 0.8307, 0.396, 0.2378], ["O", 0.7179, 0.417, 0.3466], ["O", 0.2455, 0.7786, 0.948], ["O", 0.8119, 0.6019, 0.6901], ["O", 0.0616, 0.5628, 0.6062], ["Ga", 0.0931, 0.8291, 0.3187], ["O", 0.6007, 0.7954, 0.6434], ["O", 0.2263, 0.0472, 0.5469], ["Ga", 0.1417, 0.2198, 0.8495], ["O", 0.0621, 0.6678, 0.0188], ["O", 0.2666, 0.3102, 0.401], ["O", 0.6199, 0.4967, 0.8538], ["O", 0.1359, 0.2822, 0.2245], ["Ga", 0.3893, 0.8143, 0.004], ["O", 0.0546, 0.2235, 0.4626], ["O", 0.4841, 0.6806, 0.0005], ["Ga", 0.0912, 0.0701, 0.4733], ["O", 0.5178, 0.1528, 0.421], ["O", 0.8381, 0.7935, 0.5444], ["Ga", 0.7286, 0.187, 0.1115], ["O", 0.9668, 0.7344, 0.2903], ["O", 0.4426, 0.6497, 0.2631], ["O", 0.6612, 0.9938, 0.5243], ["Ga", 0.4449, 0.5825, 0.1215], ["O", 0.6953, 0.6944, 0.3284], ["Zr", 0.258, 0.0168, 0.7048], ["Ga", 0.6383, 0.2746, 0.3954], ["O", 0.6851, 0.7245, 0.8473], ["O", 0.9499, 0.383, 0.3479], ["O", 0.1925, 0.5825, 0.8147], ["O", 0.8319, 0.1362, 0.6822]]}, "run_times": ["r²SCAN and HSE06 on the channel's crystal in our DFT code (4 atoms): 11 s on 16 vCPUs (Intel Xeon).", "melt, quench and vibrations of the glass with PET-MAD, 6 runs (120 atoms): 2,066 to 2,532 s each on 4 vCPUs (AMD EPYC).", "r²SCAN relaxation of the glass in our DFT code, 6 runs (120 atoms): 149 to 357 s each on 16 vCPUs (AMD EPYC, Intel Xeon).", "levels of the glass in our DFT code, once with HSE06 and twice with dielectric-dependent PBE0, 6 runs (120 atoms): 392 to 522 s each on 16 vCPUs (AMD EPYC).", "melt and quench of the insulator on the channel with PET-MAD, 10 runs (302 atoms): 672 to 1,712 s each on 16 vCPUs (AMD EPYC, Intel Xeon).", "r²SCAN relaxation of the stack in our DFT code, 10 runs (392 atoms): 501 to 962 s each on 16 vCPUs (Intel Xeon)."]}